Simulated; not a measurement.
{"material": "amorphous B₀.₇Al₀.₃O₁.₅ on Si", "family": "amorphous insulators on silicon, germanium and other cubic channels", "design": {"channel": "Si", "host": "B", "guest": "Al", "share": 0.3, "nitrogen": 0}, "what": "one periodic stack of amorphous B₀.₇Al₀.₃O₁.₅ and Si(001), with two interfaces", "formula": "Al17B39O100Si88", "method": "A stack is periodic, with two abrupt interfaces on Si(001), and has no native oxide, interlayer, hydrogen or fixed charge. The insulator has just enough extra anions to take the electrons of the faces' cut bonds. The insulator was melted and quenched between the faces by the learned potential PET-MAD, with every mass set to 25 u, under restraints that keep the channel whole, its back bonds free of anions, the anions apart and the film unpolarised. Then r²SCAN relaxed it for up to about eight steps at one k-point, with the channel's inner planes held, and lined up the two sides by the potentials at their atoms. The insulator's edges are medians over 6 cells of the glass alone, which PET-MAD quenched and r²SCAN relaxed. They are from PBE0 with 1/ε∞ of exact exchange, in one snapshot of PET-MAD's zero-point and 300 K vibrations. The channel's edges are HSE06's at r²SCAN's lattice, with the valence edge raised as spin–orbit coupling raises r²SCAN's. The code is our DFT code, but for the channel's lattice and spin–orbit shift and the glass's ε∞, which are VASP's.", "check_against_measurements": {"summary": "This method failed its check, against internal photoemission from one group on 12 channels and photoemission from seven groups on silicon. Between channels, a change in the insulator's conduction edge over the channel's valence edge was 0.68 eV off (root mean square), where 0.5 was allowed and predicting no change gives 0.70. A change of insulator was 0.69 eV off for electrons, against 0.64, and 0.87 for holes, against 0.92. Without silica, both were about twice as far off as predicting no change. Against internal photoemission, the conduction edges of insulators other than silica lay 0.5 eV too low on silicon, on average, and 0.5 eV too high on germanium. Barriers for holes were 0.7 eV too high on average, and Al₂O₃'s and HfO₂'s on silicon 0.9 to 2.3 eV too high. Nine of the alloy channels weren't compared, SiGe among them. The channel's gap, which the barrier for electrons subtracts, is unchecked, as are the density, the permittivity and the bonds.", "properties": {}}, "caveats": ["The potential feels no long-range field, and it sets where the ions near the interface end up, and so the interface's dipole. Melting eight pairs again in r²SCAN moved their mean barriers by up to 0.7 eV, and the standard errors leave that out.", "A stack has a gap if r²SCAN gives it over 0.3 eV at its one k-point. The others are averaged in, and the mean is unsound if they are the majority.", "By our own rule, a cell is partly crystallised if its cations' strongest Bragg peak is over half a perfect crystal's. Glassy ones have 0.15 to 0.4 of it, and some lie between.", "The hybrid's gaps of these glasses can miss those of real films by about 2 eV either way. Silica's is 9.9 eV against a measured 8.9 (Afanas'ev and Stesmans, 2000)."], "this_stack": {"electron_barrier_ev": 3.278, "hole_barrier_ev": 4.848, "r2scan_gap_at_one_k_point_ev": 0.77}, "mean_of_all_stacks": {"electron_barrier_ev": 2.557, "hole_barrier_ev": 5.57, "percent_with_a_gap": 90.0}, "partly_crystallised": false, "strongest_bragg_peak_of_the_cations": 0.259, "mean_atom_of_the_channel_faces": {"bonds_to_insulator_anions": 1.938, "bonds_to_insulator_cations": 0.0, "bonds_along_the_face": 0.0, "share_with_under_four_bonds": 0.062}, "largest_force_left_ev_angstrom": 0.121, "quench_ps": 14.1, "structure_from_learned_potential": {"lattice_angstrom": [[10.88, 0.0, 0.0], [0.0, 10.88, 0.0], [0.0, 0.0, 32.269]], "sites_fractional": [["Si", 0.9863, 0.9775, 0.4155], ["Si", 0.2827, 0.2752, 0.4087], ["Si", 0.012, 0.5142, 0.4187], ["Si", 0.2211, 0.7192, 0.4225], ["Si", 0.5376, 0.0225, 0.4281], ["Si", 0.7397, 0.2355, 0.4203], ["Si", 0.4805, 0.4787, 0.4225], ["Si", 0.7815, 0.7738, 0.4185], ["Si", 0.1213, 0.3744, 0.3771], ["Si", 0.3854, 0.1109, 0.3816], ["Si", 0.1274, 0.8651, 0.3775], ["Si", 0.3747, 0.6241, 0.3815], ["Si", 0.6256, 0.3756, 0.3803], ["Si", 0.8751, 0.1239, 0.3779], ["Si", 0.628, 0.8778, 0.3814], ["Si", 0.8768, 0.6255, 0.3768], ["Si", 0.9988, 0.2472, 0.3364], ["Si", 0.2508, 0.9976, 0.3382], ["Si", 0.0007, 0.7486, 0.335], ["Si", 0.2532, 0.502, 0.3369], ["Si", 0.5004, 0.2495, 0.3379], ["Si", 0.7484, 1.0, 0.3367], ["Si", 0.5001, 0.751, 0.3394], ["Si", 0.7478, 0.4997, 0.3374], ["Si", 0.125, 0.125, 0.295], ["Si", 0.375, 0.375, 0.295], ["Si", 0.125, 0.625, 0.295], ["Si", 0.375, 0.875, 0.295], ["Si", 0.625, 0.125, 0.295], ["Si", 0.875, 0.375, 0.295], ["Si", 0.625, 0.625, 0.295], ["Si", 0.875, 0.875, 0.295], ["Si", 0.0, 0.0, 0.2529], ["Si", 0.25, 0.25, 0.2529], ["Si", 0.0, 0.5, 0.2529], ["Si", 0.25, 0.75, 0.2529], ["Si", 0.5, 0.0, 0.2529], ["Si", 0.75, 0.25, 0.2529], ["Si", 0.5, 0.5, 0.2529], ["Si", 0.75, 0.75, 0.2529], ["Si", 0.125, 0.375, 0.2107], ["Si", 0.375, 0.125, 0.2107], ["Si", 0.125, 0.875, 0.2107], ["Si", 0.375, 0.625, 0.2107], ["Si", 0.625, 0.375, 0.2107], ["Si", 0.875, 0.125, 0.2107], ["Si", 0.625, 0.875, 0.2107], ["Si", 0.875, 0.625, 0.2107], ["Si", 0.0, 0.25, 0.1686], ["Si", 0.25, 0.0, 0.1686], ["Si", 0.0, 0.75, 0.1686], ["Si", 0.25, 0.5, 0.1686], ["Si", 0.5, 0.25, 0.1686], ["Si", 0.75, 0.0, 0.1686], ["Si", 0.5, 0.75, 0.1686], ["Si", 0.75, 0.5, 0.1686], ["Si", 0.125, 0.125, 0.1264], ["Si", 0.375, 0.375, 0.1264], ["Si", 0.125, 0.625, 0.1264], ["Si", 0.375, 0.875, 0.1264], ["Si", 0.625, 0.125, 0.1264], ["Si", 0.875, 0.375, 0.1264], ["Si", 0.625, 0.625, 0.1264], ["Si", 0.875, 0.875, 0.1264], ["Si", 0.0012, 0.9964, 0.0813], ["Si", 0.2495, 0.2489, 0.0818], ["Si", 0.0069, 0.4953, 0.0848], ["Si", 0.2447, 0.7524, 0.0816], ["Si", 0.502, 0.0006, 0.0835], ["Si", 0.7452, 0.2535, 0.0852], ["Si", 0.5036, 0.4974, 0.084], ["Si", 0.7498, 0.7513, 0.0838], ["Si", 0.1284, 0.3776, 0.0384], ["Si", 0.3727, 0.1189, 0.0395], ["Si", 0.1084, 0.861, 0.0337], ["Si", 0.3903, 0.6336, 0.0437], ["Si", 0.6166, 0.3661, 0.0397], ["Si", 0.8765, 0.1369, 0.0447], ["Si", 0.6373, 0.8861, 0.0404], ["Si", 0.8721, 0.6135, 0.0463], ["Si", 0.9694, 0.2762, 0.998], ["Si", 0.269, 0.9671, 0.9992], ["Si", 0.9595, 0.7201, 0.991], ["Si", 0.2778, 0.5025, 0.0031], ["Si", 0.5126, 0.2231, 0.9937], ["Si", 0.7421, 0.0405, 0.9992], ["Si", 0.4958, 0.7774, 1.0], ["Si", 0.7613, 0.4808, 0.003], ["Al", 0.4347, 0.0087, 0.6016], ["O", 0.911, 0.4526, 0.7903], ["B", 0.3285, 0.9589, 0.7474], ["B", 0.2489, 0.7379, 0.8667], ["O", 0.3265, 0.8062, 0.8892], ["Al", 0.7259, 0.6951, 0.9384], ["O", 0.0314, 0.1749, 0.5846], ["O", 0.6554, 0.6497, 0.7429], ["O", 0.038, 0.6756, 0.5562], ["B", 0.8966, 0.0615, 0.8373], ["O", 0.4375, 0.4589, 0.91], ["B", 0.6627, 0.0925, 0.7074], ["B", 0.391, 0.3756, 0.9403], ["O", 0.0144, 0.6251, 0.9555], ["Al", 0.9629, 0.2138, 0.9035], ["O", 0.8185, 0.9775, 0.8209], ["O", 0.8699, 0.6741, 0.5124], ["O", 0.2161, 0.9985, 0.7334], ["O", 0.9576, 0.8504, 0.8956], ["O", 0.7235, 0.7102, 0.4593], ["O", 0.4021, 0.6517, 0.6306], ["O", 0.9786, 0.1227, 0.8139], ["O", 0.9382, 0.0696, 0.5099], ["B", 0.4212, 0.2787, 0.5858], ["O", 0.5863, 0.0678, 0.6174], ["Al", 0.9982, 0.3796, 0.7522], ["O", 0.7644, 0.9501, 0.6086], ["O", 0.3705, 0.1692, 0.6017], ["Al", 0.8401, 0.9453, 0.9116], ["O", 0.456, 0.8357, 0.602], ["B", 0.0389, 0.2143, 0.6234], ["O", 0.4536, 0.6631, 0.517], ["B", 0.8796, 0.5719, 0.7882], ["O", 0.3418, 0.1433, 0.6826], ["O", 0.7128, 0.0856, 0.7448], ["B", 0.2164, 0.0329, 0.8518], ["B", 0.2611, 0.0101, 0.5141], ["O", 0.5551, 0.1566, 0.6982], ["Al", 0.3419, 0.9426, 0.9157], ["O", 0.7504, 0.6331, 0.8897], ["Al", 0.0947, 0.0865, 0.7764], ["O", 0.7631, 0.1799, 0.5598], ["O", 0.8895, 0.0805, 0.8809], ["B", 0.6929, 0.3781, 0.8115], ["O", 0.4649, 0.5052, 0.8376], ["B", 0.1989, 0.3357, 0.7518], ["B", 0.7534, 0.6645, 0.4979], ["O", 0.248, 0.0143, 0.9524], ["Al", 0.3794, 0.2053, 0.8958], ["B", 0.0441, 0.0355, 0.495], ["B", 0.5849, 0.8739, 0.9256], ["O", 0.4426, 0.4999, 0.7276], ["B", 0.1319, 0.7101, 0.5813], ["O", 0.3544, 0.3763, 0.6039], ["O", 0.1118, 0.2428, 0.7589], ["O", 0.6238, 0.1256, 0.9855], ["B", 0.456, 0.7921, 0.7776], ["O", 0.9466, 0.2828, 0.64], ["O", 0.7513, 0.341, 0.6621], ["O", 0.3789, 0.411, 0.9814], ["O", 0.2932, 0.6407, 0.8434], ["O", 0.3486, 0.8505, 0.7709], ["O", 0.5666, 0.7658, 0.9521], ["O", 0.8765, 0.8245, 0.5649], ["B", 0.4418, 0.0171, 0.5102], ["Al", 0.2911, 0.7914, 0.6163], ["Al", 0.5518, 0.5431, 0.7629], ["O", 0.6348, 0.1349, 0.4331], ["B", 0.7661, 0.5806, 0.8543], ["B", 0.0674, 0.8595, 0.8784], ["O", 0.3468, 0.9171, 0.5255], ["O", 0.5712, 0.4495, 0.6448], ["O", 0.1449, 0.4462, 0.7466], ["O", 0.8405, 0.7749, 0.9673], ["Al", 0.9141, 0.1875, 0.5466], ["O", 0.0691, 0.0341, 0.4524], ["O", 0.5706, 0.8364, 0.7686], ["O", 0.2659, 0.7659, 0.4665], ["O", 0.1184, 0.6121, 0.4312], ["B", 0.4005, 0.6074, 0.8278], ["O", 0.8209, 0.0197, 0.9582], ["Al", 0.6155, 0.1544, 0.5668], ["O", 0.9455, 0.3199, 0.5159], ["O", 0.1285, 0.9713, 0.874], ["O", 0.8659, 0.3819, 0.9872], ["O", 0.7389, 0.2699, 0.8275], ["O", 0.3748, 0.8597, 0.9879], ["B", 0.0006, 0.9296, 0.7089], ["B", 0.5458, 0.5988, 0.5009], ["B", 0.5018, 0.7284, 0.6186], ["O", 0.3318, 0.3989, 0.6769], ["O", 0.5017, 0.9611, 0.9204], ["O", 0.5326, 0.5245, 0.4662], ["O", 0.884, 0.8771, 0.4316], ["O", 0.3359, 0.1015, 0.5005], ["O", 0.2938, 0.9522, 0.6336], ["B", 0.3663, 0.4078, 0.7188], ["O", 0.784, 0.8245, 0.7515], ["O", 0.1498, 0.1919, 0.6472], ["B", 0.7357, 0.6655, 0.6362], ["Al", 0.3276, 0.7565, 0.5156], ["O", 0.448, 0.299, 0.8592], ["B", 0.6921, 0.447, 0.6532], ["O", 0.7201, 0.0275, 0.6754], ["B", 0.45, 0.4189, 0.87], ["O", 0.8126, 0.6308, 0.8187], ["Al", 0.422, 0.4877, 0.6398], ["O", 0.8275, 0.7486, 0.6314], ["O", 0.6358, 0.4165, 0.7787], ["O", 0.2753, 0.3152, 0.9204], ["B", 0.8746, 0.3229, 0.6719], ["B", 0.1565, 0.3496, 0.9069], ["O", 0.2225, 0.5817, 0.9641], ["Al", 0.2978, 0.2598, 0.645], ["O", 0.2158, 0.0553, 0.8116], ["O", 0.1008, 0.2691, 0.8819], ["O", 0.5091, 0.0406, 0.547], ["O", 0.3226, 0.3193, 0.7457], ["O", 0.1008, 0.4579, 0.9188], ["O", 0.9137, 0.3404, 0.7105], ["O", 0.1403, 0.7308, 0.6222], ["O", 0.9723, 0.0015, 0.7449], ["O", 0.9154, 0.6407, 0.7541], ["O", 0.8457, 0.3209, 0.8942], ["B", 0.1123, 0.554, 0.9458], ["B", 0.8922, 0.7529, 0.7392], ["O", 0.9475, 0.4508, 0.4573], ["O", 0.1255, 0.7545, 0.8643], ["B", 0.6909, 0.0144, 0.6348], ["O", 0.4573, 0.6667, 0.793], ["O", 0.9665, 0.8077, 0.7117], ["O", 0.2475, 0.7326, 0.5625], ["O", 0.5047, 0.9768, 0.4738], ["O", 0.373, 0.3719, 0.4313], ["O", 0.1413, 0.9943, 0.5192], ["O", 0.7629, 0.5537, 0.6513], ["O", 0.6196, 0.7015, 0.6231], ["O", 0.4332, 0.0139, 0.7334], ["O", 0.056, 0.9746, 0.6756], ["Al", 0.8183, 0.9904, 0.7677], ["Al", 0.2025, 0.0401, 0.6735], ["B", 0.9268, 0.7233, 0.5462], ["O", 0.8007, 0.2926, 0.4611], ["B", 0.4426, 0.1095, 0.706], ["B", 0.6677, 0.7652, 0.7554], ["O", 0.6992, 0.5608, 0.9674], ["O", 0.4661, 0.253, 0.9432], ["O", 0.6624, 0.6056, 0.5185], ["O", 0.7214, 0.4542, 0.8491], ["B", 0.7785, 0.337, 0.862], ["O", 0.0063, 0.2111, 0.9554], ["B", 0.8247, 0.8427, 0.6029], ["O", 0.5218, 0.2865, 0.5635], ["O", 0.698, 0.8626, 0.9082], ["O", 0.3218, 0.0667, 0.8767], ["B", 0.8997, 0.3524, 0.4801]]}, "structure_after_r2scan": {"lattice_angstrom": [[10.88, 0.0, 0.0], [0.0, 10.88, 0.0], [0.0, 0.0, 32.269]], "sites_fractional": [["Si", 0.9862, 0.9801, 0.4185], ["Si", 0.288, 0.282, 0.4069], ["Si", 0.0183, 0.5167, 0.4218], ["Si", 0.2178, 0.7288, 0.4261], ["Si", 0.5442, 0.0259, 0.4217], ["Si", 0.7377, 0.2426, 0.4205], ["Si", 0.4784, 0.4838, 0.4231], ["Si", 0.7834, 0.7777, 0.4197], ["Si", 0.1224, 0.3797, 0.3776], ["Si", 0.3849, 0.1134, 0.3804], ["Si", 0.1247, 0.8687, 0.3791], ["Si", 0.372, 0.6318, 0.384], ["Si", 0.6241, 0.3809, 0.3806], ["Si", 0.8775, 0.1286, 0.3805], ["Si", 0.6347, 0.8778, 0.3793], ["Si", 0.8794, 0.6255, 0.3797], ["Si", 0.0002, 0.249, 0.3369], ["Si", 0.2497, 0.997, 0.338], ["Si", 0.0006, 0.7485, 0.336], ["Si", 0.2562, 0.5062, 0.3374], ["Si", 0.5019, 0.2533, 0.3374], ["Si", 0.7545, 0.0045, 0.3365], ["Si", 0.5004, 0.7516, 0.3392], ["Si", 0.7505, 0.5024, 0.3378], ["Si", 0.125, 0.125, 0.295], ["Si", 0.375, 0.375, 0.295], ["Si", 0.125, 0.625, 0.295], ["Si", 0.375, 0.875, 0.295], ["Si", 0.625, 0.125, 0.295], ["Si", 0.875, 0.375, 0.295], ["Si", 0.625, 0.625, 0.295], ["Si", 0.875, 0.875, 0.295], ["Si", 0.0, 0.0, 0.2529], ["Si", 0.25, 0.25, 0.2529], ["Si", 0.0, 0.5, 0.2529], ["Si", 0.25, 0.75, 0.2529], ["Si", 0.5, 0.0, 0.2529], ["Si", 0.75, 0.25, 0.2529], ["Si", 0.5, 0.5, 0.2529], ["Si", 0.75, 0.75, 0.2529], ["Si", 0.125, 0.375, 0.2107], ["Si", 0.375, 0.125, 0.2107], ["Si", 0.125, 0.875, 0.2107], ["Si", 0.375, 0.625, 0.2107], ["Si", 0.625, 0.375, 0.2107], ["Si", 0.875, 0.125, 0.2107], ["Si", 0.625, 0.875, 0.2107], ["Si", 0.875, 0.625, 0.2107], ["Si", 0.0, 0.25, 0.1686], ["Si", 0.25, 0.0, 0.1686], ["Si", 0.0, 0.75, 0.1686], ["Si", 0.25, 0.5, 0.1686], ["Si", 0.5, 0.25, 0.1686], ["Si", 0.75, 0.0, 0.1686], ["Si", 0.5, 0.75, 0.1686], ["Si", 0.75, 0.5, 0.1686], ["Si", 0.125, 0.125, 0.1264], ["Si", 0.375, 0.375, 0.1264], ["Si", 0.125, 0.625, 0.1264], ["Si", 0.375, 0.875, 0.1264], ["Si", 0.625, 0.125, 0.1264], ["Si", 0.875, 0.375, 0.1264], ["Si", 0.625, 0.625, 0.1264], ["Si", 0.875, 0.875, 0.1264], ["Si", 0.0008, 0.9962, 0.0819], ["Si", 0.248, 0.2496, 0.0825], ["Si", 0.0043, 0.497, 0.0854], ["Si", 0.2434, 0.7534, 0.0819], ["Si", 0.5001, 0.0007, 0.084], ["Si", 0.7433, 0.2551, 0.086], ["Si", 0.5026, 0.4968, 0.0846], ["Si", 0.749, 0.7517, 0.0849], ["Si", 0.1231, 0.3766, 0.0397], ["Si", 0.3678, 0.117, 0.0403], ["Si", 0.1053, 0.8612, 0.033], ["Si", 0.3871, 0.6315, 0.0447], ["Si", 0.6124, 0.3646, 0.0402], ["Si", 0.8745, 0.1367, 0.0467], ["Si", 0.6353, 0.8843, 0.0417], ["Si", 0.8688, 0.6148, 0.0472], ["Si", 0.9643, 0.2753, 0.0001], ["Si", 0.2672, 0.9662, 0.9992], ["Si", 0.9574, 0.7198, 0.9923], ["Si", 0.2719, 0.4996, 0.0057], ["Si", 0.5096, 0.2167, 0.9964], ["Si", 0.7392, 0.0395, 0.0026], ["Si", 0.4927, 0.7757, 0.0023], ["Si", 0.7585, 0.4801, 0.0054], ["Al", 0.4113, 0.9694, 0.5914], ["O", 0.9031, 0.4446, 0.7922], ["B", 0.3432, 0.9178, 0.7362], ["B", 0.2445, 0.736, 0.8621], ["O", 0.3182, 0.8001, 0.8875], ["Al", 0.721, 0.6931, 0.94], ["O", 0.0032, 0.212, 0.5912], ["O", 0.6589, 0.638, 0.7388], ["O", 0.0215, 0.6408, 0.5594], ["B", 0.8743, 0.0591, 0.8423], ["O", 0.4285, 0.454, 0.9158], ["B", 0.6593, 0.0706, 0.7043], ["B", 0.3816, 0.367, 0.9447], ["O", 0.0103, 0.6204, 0.9579], ["Al", 0.9521, 0.2052, 0.906], ["O", 0.8078, 0.9716, 0.8225], ["O", 0.8614, 0.6581, 0.5118], ["O", 0.2336, 0.941, 0.7204], ["O", 0.961, 0.8429, 0.8979], ["O", 0.7175, 0.7175, 0.4601], ["O", 0.3961, 0.6161, 0.6274], ["O", 0.9455, 0.1396, 0.8207], ["O", 0.9464, 0.1146, 0.5091], ["B", 0.4126, 0.2437, 0.5792], ["O", 0.5627, 0.0324, 0.6143], ["Al", 0.9673, 0.3831, 0.747], ["O", 0.7395, 0.9143, 0.6064], ["O", 0.3576, 0.1346, 0.5936], ["Al", 0.842, 0.9273, 0.9192], ["O", 0.4451, 0.8006, 0.5991], ["B", 0.0308, 0.2026, 0.6308], ["O", 0.4386, 0.6707, 0.5167], ["B", 0.8773, 0.5648, 0.7909], ["O", 0.3449, 0.1176, 0.6777], ["O", 0.7186, 0.0696, 0.7405], ["B", 0.2057, 0.0372, 0.8507], ["B", 0.2632, 0.013, 0.5212], ["O", 0.5562, 0.1434, 0.6965], ["Al", 0.3358, 0.9376, 0.913], ["O", 0.7448, 0.6292, 0.8914], ["Al", 0.0604, 0.1117, 0.7849], ["O", 0.7593, 0.1541, 0.566], ["O", 0.8762, 0.0671, 0.8857], ["B", 0.6762, 0.3731, 0.8148], ["O", 0.4612, 0.507, 0.845], ["B", 0.1678, 0.3392, 0.7435], ["B", 0.7438, 0.666, 0.4978], ["O", 0.2485, 0.0095, 0.9515], ["Al", 0.3696, 0.2006, 0.8982], ["B", 0.0496, 0.0642, 0.4971], ["B", 0.5793, 0.8693, 0.9266], ["O", 0.441, 0.476, 0.7229], ["B", 0.1184, 0.6751, 0.5832], ["O", 0.3497, 0.342, 0.5987], ["O", 0.081, 0.2523, 0.7586], ["O", 0.6215, 0.1217, 0.9865], ["B", 0.4665, 0.769, 0.7757], ["O", 0.9627, 0.2375, 0.6646], ["O", 0.7568, 0.3059, 0.6493], ["O", 0.3694, 0.4007, 0.9859], ["O", 0.2925, 0.6466, 0.8364], ["O", 0.3609, 0.8227, 0.7655], ["O", 0.5612, 0.7631, 0.9542], ["O", 0.8744, 0.8037, 0.5654], ["B", 0.463, 0.0208, 0.5015], ["Al", 0.2804, 0.7573, 0.6159], ["Al", 0.5522, 0.5289, 0.7559], ["O", 0.6356, 0.1388, 0.4344], ["B", 0.7606, 0.5765, 0.8561], ["B", 0.0641, 0.8548, 0.8767], ["O", 0.3134, 0.9142, 0.5441], ["O", 0.567, 0.4074, 0.6374], ["O", 0.111, 0.4423, 0.7313], ["O", 0.842, 0.7772, 0.9658], ["Al", 0.8972, 0.2098, 0.5501], ["O", 0.0716, 0.03, 0.4561], ["O", 0.5814, 0.8181, 0.7714], ["O", 0.255, 0.7874, 0.4703], ["O", 0.12, 0.6176, 0.437], ["B", 0.4012, 0.5991, 0.8268], ["O", 0.8218, 0.0154, 0.9628], ["Al", 0.6118, 0.1229, 0.5665], ["O", 0.899, 0.3521, 0.5237], ["O", 0.1222, 0.9683, 0.8722], ["O", 0.8627, 0.382, 0.9891], ["O", 0.7138, 0.2634, 0.8319], ["O", 0.3731, 0.8588, 0.9908], ["B", 0.0074, 0.9299, 0.7151], ["B", 0.5334, 0.6094, 0.5011], ["B", 0.4934, 0.6929, 0.6132], ["O", 0.3304, 0.3713, 0.6717], ["O", 0.4947, 0.9539, 0.9197], ["O", 0.5258, 0.5304, 0.4676], ["O", 0.8834, 0.8806, 0.4354], ["O", 0.3477, 0.0771, 0.4983], ["O", 0.2816, 0.918, 0.6306], ["B", 0.3561, 0.3909, 0.7138], ["O", 0.7902, 0.8119, 0.7529], ["O", 0.1512, 0.1612, 0.643], ["B", 0.7249, 0.632, 0.6313], ["Al", 0.3104, 0.7609, 0.5197], ["O", 0.4366, 0.2999, 0.863], ["B", 0.6883, 0.4102, 0.6445], ["O", 0.6994, 0.9928, 0.6728], ["B", 0.4411, 0.4184, 0.8755], ["O", 0.8112, 0.626, 0.821], ["Al", 0.4196, 0.4533, 0.6333], ["O", 0.8142, 0.7189, 0.6296], ["O", 0.622, 0.4103, 0.7814], ["O", 0.2651, 0.3069, 0.9241], ["B", 0.8579, 0.2998, 0.675], ["B", 0.1468, 0.3416, 0.9101], ["O", 0.2181, 0.5751, 0.9657], ["Al", 0.2962, 0.2287, 0.6395], ["O", 0.1942, 0.0708, 0.8112], ["O", 0.0912, 0.2609, 0.8848], ["O", 0.5223, 0.0119, 0.5386], ["O", 0.2918, 0.3202, 0.7419], ["O", 0.0924, 0.4508, 0.9215], ["O", 0.852, 0.3514, 0.713], ["O", 0.1321, 0.6927, 0.6242], ["O", 0.9749, 0.0006, 0.7519], ["O", 0.9202, 0.6318, 0.7574], ["O", 0.8347, 0.3121, 0.8959], ["B", 0.1072, 0.5482, 0.9479], ["B", 0.9024, 0.7454, 0.7429], ["O", 0.9623, 0.4449, 0.4607], ["O", 0.1208, 0.7531, 0.8595], ["B", 0.6669, 0.9798, 0.6323], ["O", 0.4657, 0.6435, 0.7905], ["O", 0.9843, 0.8055, 0.72], ["O", 0.2312, 0.7007, 0.5628], ["O", 0.5089, 0.9672, 0.4666], ["O", 0.3749, 0.373, 0.4333], ["O", 0.144, 0.0378, 0.5245], ["O", 0.7529, 0.5203, 0.6464], ["O", 0.611, 0.6628, 0.6155], ["O", 0.4475, 0.9787, 0.7235], ["O", 0.0439, 0.9781, 0.6799], ["Al", 0.8141, 0.9794, 0.7692], ["Al", 0.2007, 0.009, 0.6697], ["B", 0.9186, 0.6991, 0.5466], ["O", 0.7921, 0.3091, 0.461], ["B", 0.4478, 0.0827, 0.6991], ["B", 0.6749, 0.75, 0.7546], ["O", 0.6971, 0.5624, 0.9701], ["O", 0.4569, 0.245, 0.9464], ["O", 0.6484, 0.6194, 0.5197], ["O", 0.7144, 0.4506, 0.8509], ["B", 0.7648, 0.3303, 0.8645], ["O", 0.999, 0.2079, 0.9576], ["B", 0.8111, 0.8142, 0.6014], ["O", 0.5162, 0.252, 0.5588], ["O", 0.6943, 0.8578, 0.9107], ["O", 0.3137, 0.0651, 0.875], ["B", 0.8851, 0.3676, 0.4834]]}, "definitions": "The barrier for holes is the channel's valence edge less the insulator's, and that for electrons is the insulator's conduction edge less the channel's. By our own rule, the glass's valence edge passes over one filled level for every 20 anions, which in oxides usually puts it 0.2 to 0.7 eV under the highest, and with nitrogen can put it further. Its conduction edge passes over up to as many empty levels that are spread over fewer than ten atoms.", "run_times": ["r²SCAN and HSE06 on the channel's crystal in our DFT code (8 atoms): 26 s on 16 vCPUs (Intel Xeon).", "melt, quench and vibrations of the glass with PET-MAD, 6 runs (125 atoms): 2,327 to 3,425 s each on 4 vCPUs (AMD EPYC).", "r²SCAN relaxation of the glass in our DFT code, 6 runs (125 atoms): 206 to 721 s each on 16 vCPUs (AMD EPYC, Intel Xeon).", "levels of the glass in our DFT code, once with HSE06 and twice with dielectric-dependent PBE0, 6 runs (125 atoms): 221 to 334 s each on 16 vCPUs (AMD EPYC).", "melt and quench of the insulator on the channel with PET-MAD, 10 runs (244 atoms): 514 to 1,695 s each on 16 vCPUs (AMD EPYC, Intel Xeon).", "r²SCAN relaxation of the stack in our DFT code, 10 runs (244 atoms): 116 to 311 s each on 16 vCPUs (AMD EPYC, Intel Xeon)."]}